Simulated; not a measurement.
{"material": "amorphous Ge₄₂As₁₇Sb₁₀Te₃₁", "nominal_atomic_percent": {"As": 17.0, "Ge": 42.0, "Sb": 10.0, "Te": 31.0}, "how_its_cells_were_made": "A learned potential (a NEP) cooled 6 melts of about 100 atoms (starting temperature 1200 K) at 0.7 K/ps, under 0.3 GPa, and another, PET-MAD, annealed them. VASP, in r²SCAN+rVV10 without spin, then relaxed each glass's atoms and volume at 0 K. The melts were cooled under a load, which was chosen to bring six trial glasses near their measured densities. So fast a quench leaves more disorder than a real glass has, and the composition may really crystallise or unmix.", "cells": 6, "density": {"method": "The volume that VASP's r²SCAN+rVV10 gave after the learned potential's quench.", "known_error": "It was about 4% under the measured density in 32 chalcogenide glasses and films.", "g_per_cm3": 5.45}, "thermal_conductivity": {"method": "Calculated by the harmonic theory of Allen and Feldman, in r²SCAN+rVV10 without spin, by our plane-wave PAW DFT code. That relaxed each cell's atoms again at its volume, to 0.003 eV/Å, and found its force constants by perturbation theory, at 300 eV and Γ. They were interpolated to 4×4×4 wavevectors. The long-ranged forces of the Born charges are left out in every cell, where the filled and empty levels at that k-point, which may be a defect's, lie within 0.5 eV, and the levels there are smeared by 0.05 eV. A mode's diffusivity sums its couplings to the others by the heat flux, and we gave that sum's delta function a Gaussian's standard deviation of 0.37 to 0.4 meV, which is four spacings of the lower half of the modes. The modes have Bose–Einstein statistics, and the structure is frozen at every temperature. Anharmonicity, the long free paths of sound waves, any electrons' heat and a film's interfaces are left out.", "known_error": "It usually reads low, and it failed its check on changes. For about 35 chalcogenide glasses and films at room temperature, it gave a median of about 0.75 of the measured value, and 0.6 to 1.15 for eight in ten. Most bulk selenides read about 0.7, as did Ge₂Sb₂Te₅, the best-measured film, while one laboratory's films and two Te-rich glasses mostly read high. It followed the changes among bulk Ge–Ga–Se glasses, but among like tellurides it did worse than assuming none. Other temperatures are unchecked, and many such glasses soften or crystallise below 600 K.", "numerical_tests": "In tests on about ten chalcogenide cells, another k-point moved the value at 300 K by up to 4%, and the recommended 500 eV by about 1% at most. Leaving out the Born charges' forces lowered it by 2 to 6%. VASP's force constants, with our own sum, gave 7% more in one cell. Twice the atoms moved GeSe₂'s by −1 ± 3%.", "at_300_k_w_per_m_k": 0.171, "its_standard_error_over_the_cells": 0.005, "by_cell_at_300_k_w_per_m_k": {"1": 0.194, "2": 0.171, "3": 0.159, "4": 0.17, "5": 0.166, "6": 0.167}, "thermal_diffusivity_at_300_k_mm2_per_s": 0.124, "by_temperature_w_per_m_k": {"100 K": 0.156, "150 K": 0.165, "200 K": 0.168, "250 K": 0.17, "300 K": 0.171, "400 K": 0.172, "500 K": 0.173, "600 K": 0.173}}, "minimum_thermal_conductivity": {"method": "Cahill and Pohl's formula, for comparison, with the speeds of sound from Voigt's averages of VASP's r²SCAN+rVV10 elastic constants. For those a learned potential proposed how the ions follow a strain.", "known_error": "It reads high. For about 35 chalcogenides, the value at 300 K was a median 1.3 times the measured one, and 1.1 to 2.1 for eight in ten. Such cells' Young's moduli average about 14% under the measured ones, so the speeds are probably a little low.", "longitudinal_and_transverse_speeds_km_per_s": [2.89, 1.62], "at_300_k_w_per_m_k": 0.35, "at_high_temperature_w_per_m_k": 0.36}, "thermodynamics": {"method": "Our harmonic sums over the same r²SCAN+rVV10 modes of our DFT code, at constant volume.", "known_error": "They weren't checked against measurements. They leave out anharmonicity, expansion, the glass transition and the configurational entropy.", "heat_capacity_j_per_g_k": {"100 K": 0.193, "150 K": 0.225, "200 K": 0.24, "250 K": 0.248, "300 K": 0.252, "400 K": 0.257, "500 K": 0.259, "600 K": 0.26}, "vibrational_entropy_at_300_k_j_per_k_and_mole_of_atoms": 42.3, "zero_point_energy_mev_per_atom": 24.1}, "vibrations": {"method": "Our sums over the same harmonic r²SCAN+rVV10 modes and Allen–Feldman diffusivities of our DFT code, with the cells pooled. A participation ratio is 1 where all atoms share a mode's energy equally.", "known_error": "They weren't checked against measurements. In four cells of various glasses, VASP's wavenumbers agreed within about 5 cm⁻¹ (root mean square). So small a cell describes the lowest band poorly, and overstates a localised mode's participation ratio.", "columns": ["per cent of the modes", "their mean diffusivity in mm²/s", "per cent of the conductivity at 300 K", "their mean participation ratio at Γ"], "by_wavenumber_per_cm": {"0 to 20": [1.2, 0.777, 8.1, 0.21], "20 to 40": [7.8, 0.328, 21.2, 0.37], "40 to 60": [12.6, 0.234, 24.4, 0.43], "60 to 80": [13.8, 0.18, 20.5, 0.47], "80 to 100": [10.0, 0.127, 10.4, 0.43], "100 to 120": [5.6, 0.08, 3.7, 0.28], "120 to 140": [5.5, 0.055, 2.4, 0.23], "140 to 160": [6.9, 0.044, 2.4, 0.21], "160 to 180": [7.3, 0.039, 2.2, 0.19], "180 to 200": [7.0, 0.029, 1.6, 0.16], "200 to 220": [7.0, 0.024, 1.3, 0.14], "220 to 240": [6.5, 0.018, 0.9, 0.12], "240 to 260": [5.4, 0.015, 0.6, 0.1], "260 to 280": [3.2, 0.007, 0.2, 0.06], "280 to 300": [0.4, 0.002, 0.0, 0.03]}}, "run_times": ["r²SCAN+rVV10 relaxation, perturbation theory and Allen–Feldman sums in our DFT code, 6 runs (97 to 103 atoms): 836 to 1,243 s each on 16 vCPUs (AMD EPYC)."]}